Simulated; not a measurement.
{"formula": "Bi2MnSnO6", "space_group": "R3", "property": "phonon spectrum", "method": {"name": "harmonic phonons by finite displacements in r²SCAN+U", "program": "The DFT code for the forces and phonopy 4.13 for the dynamical matrices, with our own scripts for the force constants, their interpolation and the sums", "known_error": "In our tests of r²SCAN on magnetic insulators, mostly with a U, the highest optical frequency at Γ, without any longitudinal shift, was typically 1% from the measured one and at worst 35% (17 crystals), and the entropy, which lacks the spins' part, up to 22% too low (4). Those tests had phonopy's usual interpolation, and not this one, which hasn't been tested against measurement. It's least sure for the softest sound waves, which it can make too stiff or too soft, and so for the displacements, above all in layers, chains or molecules."}, "notes": ["The force constants are from frozen waves at 8 distinct wavevectors, on a superlattice that is at least 11 Å across.", "Its magnetic state has less symmetry than its space group, as has any distortion that comes with it, which can split modes, and where it makes two kinds of one named point, the softer is listed.", "The LO–TO splitting is from Born charges and ε∞ found by perturbation theory with PBEsol+U, on the crystal as relaxed in PBEsol+U, with a U of 3.9 eV on Mn, so the longitudinal modes and the highest frequency are less sure than the rest.", "The sums over the modes are given whether or not the crystal survives to each temperature, and leave out anharmonicity, thermal expansion and the spins' part.", "An instability between the calculated wavevectors could be missed, as could a weak one to a uniform strain.", "The Debye temperature is that of a Debye spectrum with the same mean frequency, and can lie far from the usual one, which rests on the sound waves.", "Wavevectors q are in the reciprocal axes of the conventional cell.", "The vibrations are calculated without spin–orbit coupling, which can shift them with such heavy atoms.", "The remaining notes are on the crystal's structure and ground state.", "In our tests on oxides, the gap in r²SCAN with a U missed measured ones by 0.5 eV on average, and was about as often too wide as too narrow.", "With spin–orbit coupling a gap in r²SCAN+U is usually too narrow, so it needn't be nearer the real one than the gap without.", "r²SCAN+U can choose the wrong magnetic order, or give one to a crystal that really has none."], "values": {"has_imaginary_modes": false, "highest_frequency_cm-1": 619, "optical_frequencies_at_gamma_cm-1": [77, 77, 105, 135, 135, 147, 204, 210, 210, 237, 244, 244, 283, 283, 285, 321, 325, 325, 366, 367, 439, 439, 470, 533, 533, 545, 619], "frequencies_at_zone_boundary_cm-1": {"q = (1/2, 0, 1/2)": [46, 52, 68, 73, 82, 89, 151, 156, 175, 185, 189, 213, 219, 232, 260, 266, 288, 297, 331, 336, 363, 380, 438, 454, 475, 494, 518, 533, 602, 611], "q = (0, 1/2, 1)": [55, 56, 66, 72, 83, 110, 124, 144, 153, 168, 194, 203, 218, 232, 239, 254, 281, 302, 330, 354, 368, 378, 438, 470, 481, 519, 532, 539, 571, 605], "q = (0, 0, 3/2)": [58, 58, 65, 65, 80, 92, 168, 168, 176, 185, 185, 206, 226, 226, 238, 280, 280, 285, 344, 344, 374, 374, 470, 471, 477, 501, 512, 512, 597, 608]}, "dispersion_cm-1": {"(ζ, 0, 0)": {"ζ = 0": [0, 0, 0, 77, 90, 105, 135, 147, 158, 204, 210, 224, 237, 244, 261, 283, 285, 321, 322, 325, 361, 367, 424, 439, 459, 470, 533, 545, 584, 619], "ζ = 3/4*": [43, 59, 73, 77, 86, 88, 138, 163, 179, 190, 196, 212, 221, 238, 241, 267, 287, 304, 320, 343, 362, 377, 454, 463, 480, 488, 521, 535, 585, 611], "ζ = 3/2": [55, 56, 66, 72, 83, 110, 124, 144, 153, 168, 194, 203, 218, 232, 239, 254, 281, 302, 330, 354, 368, 378, 438, 470, 481, 519, 532, 539, 571, 605]}, "(ζ, ζ, 0)": {"ζ = 0": [0, 0, 0, 77, 90, 105, 135, 147, 158, 204, 210, 224, 237, 244, 261, 283, 285, 321, 322, 325, 361, 367, 424, 439, 459, 470, 533, 545, 584, 619], "ζ = 1/3*": [56, 66, 68, 76, 83, 90, 138, 158, 171, 185, 195, 204, 214, 240, 256, 268, 282, 299, 330, 346, 362, 371, 439, 446, 489, 496, 529, 539, 589, 605], "ζ = 1/2": [55, 56, 66, 72, 83, 110, 124, 144, 153, 168, 194, 203, 218, 232, 239, 254, 281, 302, 330, 354, 368, 378, 438, 470, 481, 519, 532, 539, 571, 605]}, "(0, 0, ζ)": {"ζ = 0": [0, 0, 0, 77, 77, 106, 135, 135, 160, 210, 210, 231, 244, 244, 253, 283, 283, 285, 325, 325, 366, 367, 439, 439, 461, 494, 533, 533, 566, 619], "ζ = 3/4*": [26, 30, 62, 79, 79, 98, 143, 148, 163, 205, 208, 221, 221, 242, 247, 281, 286, 298, 315, 342, 359, 379, 452, 453, 469, 497, 521, 527, 578, 617], "ζ = 3/2": [58, 58, 65, 65, 80, 92, 168, 168, 176, 185, 185, 206, 226, 226, 238, 280, 280, 285, 344, 344, 374, 374, 470, 471, 477, 501, 512, 512, 597, 608]}}, "density_of_states": {"bin_width_cm-1": 40, "percent_of_modes": [1, 12, 7, 7, 9, 11, 7, 7, 8, 5, 2, 7, 5, 6, 3, 3]}, "mean_frequency_cm-1": 286, "mean_frequency_by_element_cm-1": {"Bi": 99, "Mn": 192, "Sn": 207, "O": 377}, "debye_temperature_of_the_mean_frequency_K": 548, "widest_gap_cm-1": 44, "branch_groups": [{"branches": 6, "range_cm-1": [0, 110], "kinetic_energy_percent": {"Bi": 80}}, {"branches": 16, "range_cm-1": [123, 380], "kinetic_energy_percent": {"O": 62, "Mn": 17, "Sn": 14}}, {"branches": 6, "range_cm-1": [424, 545], "kinetic_energy_percent": {"O": 95}}, {"branches": 2, "range_cm-1": [566, 619], "kinetic_energy_percent": {"O": 96}}], "zero_point_energy_meV_per_atom": 53.2, "vibrational_free_energy_meV_per_atom": {"50 K": 53, "100 K": 50, "200 K": 37, "298 K": 15, "600 K": -89, "1000 K": -285}, "vibrational_entropy_J_per_K_mol_atoms": {"50 K": 2.7, "100 K": 7.7, "200 K": 17.2, "298 K": 24.8, "600 K": 40.6, "1000 K": 52.9}, "isochoric_heat_capacity_J_per_K_mol_atoms": {"50 K": 4.6, "100 K": 10.1, "200 K": 17.4, "298 K": 20.7, "600 K": 23.7, "1000 K": 24.5}, "isochoric_specific_heat_at_298_K_J_per_g_K": 0.301, "mean_on_site_force_constant_N_per_m": {"Bi": 178, "Mn": 135, "Sn": 400, "O": 152}, "rms_displacement_along_one_axis_at_298_K_Å": {"Bi": 0.088, "Mn": 0.088, "Sn": 0.073, "O": 0.096}, "rms_displacement_along_one_axis_at_0_K_Å": {"Bi": 0.033, "Mn": 0.044, "Sn": 0.032, "O": 0.059}, "rms_displacement_by_axis_at_298_K_Å": {"Bi": {"c": 0.082, "perpendicular to c": 0.091}, "Mn": {"c": 0.089, "perpendicular to c": 0.087}, "Sn": {"c": 0.074, "perpendicular to c": 0.073}, "O": {"c": 0.094, "perpendicular to c": 0.097}}}, "structure": {"cell": {"a": 5.786, "c": 14.419}, "sites": [["Bi", "3a", 0, 0, 0], ["Bi", "3a", 0, 0, 0.4983], ["Mn", "3a", 0, 0, 0.2215], ["Sn", "3a", 0, 0, 0.7122], ["O", "9b", 0.095, 0.3506, 0.7767], ["O", "9b", 0.0969, 0.7238, 0.2787]], "relaxed_in": "r²SCAN+U (U = 1.7 eV on Mn)", "starting_structure": "a calculated one from the Alexandria database"}, "ground_state": {"method": "r²SCAN+U", "program": "dft", "energy_above_hull_meV_per_atom": 38, "magnetic_order": "antiferromagnetic"}, "notes_on_the_results": {"notes": ["For the interpolation, each force constant, apart from the dipoles' part, which is summed by Ewald's method, is shared among its pair's periodic images, with weights that fall as the seventh power of their distance, and the shares are then adjusted to meet Born and Huang's conditions of rotational invariance and zero stress. That leaves the modes at the superlattice's own wavevectors as they were calculated.", "The optical frequencies at Γ are without the shift of the longitudinal modes, which takes none above the highest.", "The zone's boundary is listed only where a wave doubles the cell. The softest mode there has 68% of its kinetic energy on Bi, 14% on O and 13% on Sn. Bi moves furthest.", "The forces are those of its calculated antiferromagnetic order at 0 K.", "The dispersion's lines are in the reciprocal axes of the conventional cell, and run from Γ up to the wave that doubles the primitive cell. A point with * is interpolated, which is least sure for the lowest branches, and can make a real mode imaginary, or an imaginary one real. At ζ = 0 the longitudinal modes have their shift for that direction. The moments make some equivalent directions unlike. Each line is only one of those, and its indices don't say which."]}, "run_times": {"this_property": ["r²SCAN+U single point, 280 runs (spin-polarised): from 11 s (20 atoms, 96 k-points) to 71 s (40 atoms, 48 k-points) on 16 vCPUs, summing to 3.4 h.", "PBEsol+U single point (20 atoms, 36 k-points, spin-polarised): 22 s on 4 vCPUs (AMD EPYC).", "PBEsol+U single point (20 atoms, 150 k-points, spin-polarised): 24 s on 16 vCPUs (AMD EPYC).", "PBEsol+U relaxation (20 atoms, 36 k-points, spin-polarised, 6 steps): 18 s on 16 vCPUs (AMD EPYC).", "PBEsol+U single point with band energies, 2 runs (20 atoms, 150 k-points, spin-polarised): 29 s (bands at 36 k-points) and 57 s (bands at 132 k-points) on 16 vCPUs (AMD EPYC).", "PBEsol+U DFPT permittivity and Born charges with their ground state (20 atoms, 60 k-points, further k-points of its own for the field's response, spin-polarised): 66 s on 16 vCPUs (AMD EPYC).", "phonopy, phonon spectrum and thermal properties from given force constants (10 atoms): 7 s on 4 vCPUs (AMD EPYC).", "phonopy, phonon spectrum and thermal properties from given force constants (10 atoms): 43 s on 1 vCPU (Intel Xeon).", "phonopy, phonon density of states from given force constants (10 atoms): 18 s on 1 vCPU (Intel Xeon).", "phonopy, phonon dispersion from given force constants (10 atoms): 1 s on 1 vCPU (Intel Xeon).", "Together these used 56 vCPU-hours."]}}